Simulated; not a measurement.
{"formula": "Th2Cd3Pb3", "space_group": "Pmmm", "property": "orbital make-up of the electronic states", "method": {"name": "r²SCAN, with Löwdin's projections of the states", "program": "our DFT code", "known_error": "In our tests on 61 crystals, our DFT code and VASP agreed within 0.05 eV on a centre and 1 point on a share nine times in ten, but another choice of orbitals often changes a share by 10 to 60% of itself, and typically moves a centre by 0.1 eV, or by 0.3 for an early metal's d and 0.7 for a metal's p."}, "notes": ["Our DFT code projects the states on free atoms' orbitals, made orthogonal by Löwdin's method, and our own script averages over energy, so counts and shares are approximate.", "A shell's centre is the mean energy of the middle 80% of its filled states, over all its element's atoms, and its marks are the means around their 10% and 90% points. Its count includes its share of the bonds, so a formally empty shell has one too.", "In our tests against measurement (in arXiv:1505.05245 and arXiv:2007.11150), r²SCAN put the d states of Zn and Cd 1.6 to 3.2 eV too high.", "Energies are from the Fermi level, and states are counted down to −12 eV, or −17 for Th 6d, Cd 4d, Pb 6s and Pb 6p. A shell may have gaps between its marks, so its centre is a mean and needn't be a level. Weight in a distant band can pull a mark far out, and the centre too.", "Densities of states are of both spins, and are converged to about 5%, except beside narrow peaks and in dips. Those at the Fermi level are averaged over about 0.1 eV, so beside a steep edge they take in its tail.", "The rest of the states lies in shells that aren't named, such as most elements' outer s, or in no orbital, as between the atoms. Most metals' empty p shells aren't projected on, so their neighbours' counts and shares take in part of that weight.", "The d shell of Th is wide enough to take in part of the neighbours' states, so its weight in the filled states and at the Fermi level can be too high.", "The f shell of Th is empty in the free atom, so its count is mixed in from other states, and its weight in the filled states and at the Fermi level depends much on the projection.", "These states are calculated without spin–orbit coupling, which would split Pb 6p, Th 5f and Th 6d."], "values": {"filled_shells": {"Th 6d": {"electrons_per_atom": 3.3, "centre_eV": -2.2, "lower_mark_eV": -7.0, "upper_mark_eV": -0.4}, "Th 5f": {"electrons_per_atom": 0.5, "centre_eV": -1.12, "lower_mark_eV": -4.7, "upper_mark_eV": -0.1}, "Cd 4d": {"electrons_per_atom": 9.9, "centre_eV": -9.08, "lower_mark_eV": -9.4, "upper_mark_eV": -8.8}, "Pb 6s": {"electrons_per_atom": 1.6, "centre_eV": -8.77, "lower_mark_eV": -10.1, "upper_mark_eV": -5.0}, "Pb 6p": {"electrons_per_atom": 2.8, "centre_eV": -2.51, "lower_mark_eV": -5.8, "upper_mark_eV": -0.8}}, "states_at_the_fermi_level_per_eV_per_atom": 0.55, "mean_states_per_eV_per_atom_in_ranges_from_the_fermi_level": {"−1.5 to 0 eV": 0.51, "−0.3 to 0 eV": 0.49, "0 to 0.3 eV": 0.59, "0 to 1.5 eV": 0.82}, "shares_at_the_fermi_level_percent": {"Th 6d": 34, "Pb 6p": 25, "Th 5f": 21, "Pb 6s": 2, "Cd 4d": 1, "the rest": 18}, "states_at_the_fermi_level_per_eV_per_atom_of_its_element": {"Th 6d": 0.73, "Th 5f": 0.45, "Cd 4d": 0.009, "Pb 6s": 0.036, "Pb 6p": 0.36}}, "structure": {"cell": {"a": 4.763, "b": 4.926, "c": 9.274}, "sites": [["Th", "2q", 0, 0, 0.2534], ["Cd", "1e", 0, 0.5, 0], ["Cd", "2t", 0.5, 0.5, 0.2345], ["Pb", "1b", 0.5, 0, 0], ["Pb", "1d", 0.5, 0, 0.5], ["Pb", "1g", 0, 0.5, 0.5]], "relaxed_in": "r²SCAN", "starting_structure": "a calculated one from the Alexandria database"}, "ground_state": {"method": "r²SCAN", "program": "our DFT code", "energy_above_hull_meV_per_atom": 15, "magnetic_order": "none"}, "notes_on_the_results": {"notes": ["Within 1.5 eV of the Fermi level the density of states, per eV and atom and averaged over about 0.1 eV, is highest (1.31) at the upper end of that range. Within 1.5 eV of the Fermi level it is lowest (0.42) at −0.90 eV."]}, "run_times": {"this_property": ["Our DFT code, r²SCAN single point with density of states (8 atoms, 224 k-points, 1,274-point k-mesh for the density of states): 32 s on 16 vCPUs (Intel Xeon)."]}}